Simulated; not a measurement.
{"formula": "Mo2O5", "space_group": "I-4", "property": "magnetic moments under pressure", "method": {"name": "r²SCAN+U (U = 2.7 eV on Mo), from cells of slightly less and more volume with the shape and atoms relaxed, at 0 K", "program": "dft", "known_error": "In our tests of r²SCAN on three strongly magnetic metals, the net moment's fall with pressure was within 12% of the measured one in two of them, but three times too small in YFe₂, and in 29 crystals whose d ln m/d ln V was 1 or more, another meta-GGA found no magnetic order in half, and typically differed by a factor of two in the rest."}, "notes": ["The remaining notes are on the crystal's structure and ground state.", "r²SCAN+U can choose the wrong magnetic order, or give one to a crystal that really has none."], "caution": "The crystal's structure or ground state is in some doubt; see the notes after the results.", "structure": {"cell": {"a": 15.619, "c": 3.875}, "sites": [["Mo", "2a", 0, 0, 0], ["Mo", "2c", 0, 0.5, 0.25], ["Mo", "8g", 0.0854, 0.2273, -0.0014], ["Mo", "8g", 0.1374, 0.6818, 0.9986], ["O", "2b", 0, 0, 0.5], ["O", "8g", 0.0207, 0.7215, -0.0011], ["O", "8g", 0.0563, 0.1193, 0.0004], ["O", "8g", 0.0593, 0.4259, 0.4979], ["O", "8g", 0.108, 0.2538, 0.4994], ["O", "8g", 0.1545, 0.654, 0.5006], ["O", "8g", 0.1812, 0.7836, 1.002]], "relaxed_in": "r²SCAN+U (U = 2.7 eV on Mo)", "starting_structure": "a calculated one from the Open Quantum Materials Database"}, "values": {"log_moment_slope_with_log_volume": 1.37, "hydrostatic_bulk_modulus_GPa": 145}, "ground_state": {"method": "r²SCAN+U", "program": "dft", "energy_above_hull_meV_per_atom": 56, "magnetic_order": "ferrimagnetic", "kind_of_order_is_decided_in_this_method": false}, "notes_on_the_results": {"notes": ["With 2% less and more volume (steps of 0.02 in ln V), and the shape and atoms relaxed, in the same magnetic order, the pressure changes by +3.07 and −2.74 GPa, which is a bulk modulus of 145 GPa. Each 1% of volume changes a by 0.34% and c by 0.32%.", "The integral of the spin density's size, which is 0.27 μB per atom, changes by −2.65% when squeezed and by +2.81% when stretched, so d ln m/d ln V is 1.37. The net moment doesn't change.", "The remaining notes are on the crystal's structure and ground state.", "Another structure of this formula, one from the Materials Project in space group Pmmn, lies 6 meV per atom below the crystal.", "The magnetic order is undecided, since the runs disagree on how the lowest states rank.", "A U works against bonds between atoms of Mo or W, and favours moments in their place. In this crystal, atoms of Mo or W have moments, and their polyhedra share edges or faces. Not all such neighbours really bond. But if these do, their moments, their couplings and the gap may be false, and a form with shorter bonds may be more stable. An oxide may also seem much more stable than it is: of 36 with such moments, the U lowered the energy above the hull in 28, and by over 100 meV per atom in 11.", "The crystal comes out as a metal with its U, which suits insulators: a U favours moments, and an order of charges or orbitals that would open a gap can be missed."]}, "run_times": {"this_property": ["r²SCAN+U relaxation in a fixed cell, 5 runs (35 atoms, 324 k-points, spin-polarised): from 4.8 min (5 steps) to 8.2 min (8 steps) on 16 vCPUs (AMD EPYC), summing to 32 min."]}}